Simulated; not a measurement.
{"property": "capture of carriers at a defect's level", "host": "cubic BN", "formula": "BN", "space_group": "F-43m", "defect": "C on a site of N", "symbol": "C_N", "level": "(0/-1)", "series": ["Capture at the levels of C_N in cubic BN", "Capture at the (0/-1) level of C_N in cubic BN, alone and with a neighbouring defect", "Capture at the (0/-1) level of defects on a site of N in cubic BN", "Capture at the (0/-1) level of C on an anion's site, in several hosts"], "method": "Every value is calculated by DFT, and not measured, in our plane-wave PAW DFT code. Each is under its method's name: the screened hybrid HSE06; DD-r²SCAN, which is r²SCAN with a share of 1/ε∞ = 0.224 of unscreened exact exchange; the middle-range hybrid HISS; or plain r²SCAN, whose gap is too narrow. The cell has 216 sites, on r²SCAN's lattice, with one mean-value k-point and smooth cutoffs centred on 480 eV (HSE06 and HISS) and 510 eV (DD-r²SCAN and r²SCAN). Each charge's start came from a search of many sites, shapes and spins in r²SCAN and HSE06, on an earlier build. HSE06 relaxed those starts. To find two states that a downhill path joins, one charge's structure is then given the other charge and relaxed. Each method relaxed both states at those spins, and followed each along the line through the minima, with closed shells kept unpolarised. Lower electronic states were searched for at both minima's structures, and not at the other points. The points take a looser SCF tolerance than the default, which moved a test's energy by under 0.2 meV. Where the carrier leaves its orbital on the defect, the difference of the two curves is extended as a straight line. Levels have Kumagai and Oba's correction (Phys. Rev. B 89, 195205), and count from that method's own band edges. The ions beyond the cell are added, as a second vibration that a point charge displaces, to the relaxation energies, Huang–Rhys factors, light, barriers and cross-sections. Cross-sections follow Alkauskas, Yan and Van de Walle (Phys. Rev. B 90, 075202), on each method's anharmonic curves. All take HSE06's electron–phonon coupling with the bands within 26 meV of the edge, uncorrected for the cell's charge, and a point charge's Sommerfeld factor at HSE06's harmonic mean mass. That analysis is by our own code. There is no spin–orbit coupling, dispersion term, vibrational entropy or narrowing of the gap by vibrations.", "lab_check": {"result": "This kind missed most of the marks that were set before it was compared with measurements. Only its levels passed. The figures are HSE06's, mostly for Si, Ge and GaN, and no gate oxide or silicon nitride was checked.", "levels": "Passed in HSE06 and DD-r²SCAN, and missed in the other two. 55 of 57 were found, and missed by 0.13 eV on average (10% of the gap), and by up to 0.67. DD-r²SCAN's missed by 0.13, HISS's by 0.18 and r²SCAN's by 0.28. Differences within a host missed by 0.14 eV, which is 90% of their mean size, though those over 0.2 eV had the right sign in 93% of pairs. The only three in oxides (Ga₂O₃ and ZnO) were all about 0.4 eV too shallow (34 to 71% of their depth). HSE06's gaps of GaN and AlN are 8% too narrow, and the other hybrids' 5 to 16% too wide. Oxides' gaps may be further off.", "relaxation_energies": "Missed. 20 were too large by 0.17 eV on average (53% of the measured mean), as an offset and not a factor, and the other hybrids' were larger still. In GaN about 0.07 eV of that comes from how the measured ones are defined. Changes within a host were good to 28%, and those over 0.1 eV had the right sign in 96% of pairs. Ten phonon energies were 37% too low, largely as they leave out the ions beyond the cell.", "light": "Missed. All 16 energies were too low, by 0.45 eV on average (17%; DD-r²SCAN's missed by 12% and HISS's by 11%) and by up to 1.3 in ZnO, though changes over 0.2 eV within a host all had the right sign. Ten widths in GaN were within 11% on average, but their order was unreliable.", "cross_sections": "Missed badly. 30 of 44 got a value. The 16 that release under three times their relaxation energy were off by a median factor of 10, and by up to 10⁵. The other 14 were off by a median factor of about 6,000, and by up to 10¹⁰ or more, nearly all too low, as were all 7 at attractive centres.", "barriers": "Missed. The cross-sections' own had a value for only 11, which missed by 0.02 eV on average, or as much as their size. Of the 16 classical barriers on the curves, 8 were under 0.1 eV, and the rest were 0.12 to 2.3 eV. So a high barrier or a small cross-section here doesn't show that the real capture is slow."}, "known_error": "A random sample, of 69 levels of 25 defects, was repeated in HSE06 in a cell about twice as large, at one k-point. In gaps over 2 eV the levels moved by 0.3% of the gap on average, the relaxation energies by 1.5% of their mean and the barriers by 5% of theirs. In narrower gaps those were 1.3%, 7% and 27%, the last mostly in a few cases. Cross-sections typically moved under twofold, but at worst by over 10⁵ (in Ge). By the later, fuller set of those repeats, about one in nine distances between the minima, and one in seven Huang–Rhys factors, moved by 10% or more. Searching 26 crossings in all coordinates changed their barriers by about 20% of their mean, and lowered 5 by over 0.1 eV. In a small cell, VASP's HSE06 repeated 172 sums of the two relaxation energies to 0.3% of their mean in the wider gaps, and to 0.5% in the narrower. In one more it ended in another electronic state, and was 55% higher. A barrier that rests on an extended curve is rough. Searching 61 defects again, with three times the random moves, found a lower state at 7 of their 183 stable charges (4%).", "definitions": "Q is the mass-weighted distance along the straight line from the higher charge's minimum (x = 0) to the lower's (x = 1). A charge's relaxation energy is its energy at the other's structure above its own minimum. Its phonon energy is from the cell's curvature along Q about that minimum, and its Huang–Rhys factor counts the phonons in its relaxation. A barrier on the curves is the least classical energy at which the two states meet, with the carrier at its band's edge. Tunnelling or a crossing off the line can make a real activation energy far lower, and a repulsive centre's field adds to it. Marcus's is (released − λ)²/4λ, for the mean relaxation energy λ, where the two are within twofold. A capture is inverted if it releases more than the final charge's relaxation energy. Light's energies are vertical ones, between the level and that band's edge. They're given where they lie in the gap and both charges keep the carrier on the defect, and don't show that it glows. A width is at half height, for a Gaussian. It takes one vibration along the line for all those in the cell, and so is narrower than they would give wherever soft and stiff ones both take part. A cross-section is for direct capture by many phonons alone, into one final structure, and is the coefficient over √(3kT/m), with the density-of-states mass. It leaves out capture through excited or hydrogen-like states, other vibrations, Auger capture and light, so a real one can be far larger. The carrier is taken to be in its band, though many oxides trap holes by themselves. A host's atom between the sites, with an empty site beside it, has sometimes just swung aside by about 1 Å, with its bonds whole. A small v is a vacancy.", "band_gap_eV": {"HSE06": 5.79, "DD-r²SCAN": 6.68, "HISS": 6.65, "r²SCAN": 5.0}, "level_above_valence_band_eV": {"HSE06": 1.0, "DD-r²SCAN": 1.39, "HISS": 1.35, "r²SCAN": 0.59}, "distance_between_the_minima_u½Å": {"HSE06": 0.6, "DD-r²SCAN": 0.65, "HISS": 0.68, "r²SCAN": 0.49}, "longest_move_of_an_atom_Å": {"HSE06": 0.1, "DD-r²SCAN": 0.12, "HISS": 0.13, "r²SCAN": 0.08}, "part_of_each_relaxation_energy_from_ions_beyond_the_cell_eV": 0.15, "states": [{"charge": 0, "net_spin_μB": 1, "structure_in_HSE06": "One C lies on a 4-fold site of N, with 4 B at 1.56 to 1.75 Å.", "relaxation_is_a_rough_one_from_an_extended_curve_in": "HSE06, DD-r²SCAN and r²SCAN", "relaxation_energy_eV": {"HSE06": 0.64, "DD-r²SCAN": 0.75, "HISS": 0.85, "r²SCAN": 0.45}, "phonon_energy_meV": {"HSE06": 108, "DD-r²SCAN": 109, "HISS": 112, "r²SCAN": 95}, "Huang_Rhys_factor": {"HSE06": 5.5, "DD-r²SCAN": 6.5, "HISS": 7.2, "r²SCAN": 4.1}}, {"charge": -1, "net_spin_μB": 0, "structure_in_HSE06": "One C lies on a 4-fold site of N, with 4 B at 1.55 Å.", "relaxation_energy_eV": {"HSE06": 0.9, "DD-r²SCAN": 1.04, "HISS": 1.13, "r²SCAN": 0.65}, "phonon_energy_meV": {"HSE06": 142, "DD-r²SCAN": 143, "HISS": 145, "r²SCAN": 138}, "Huang_Rhys_factor": {"HSE06": 6.2, "DD-r²SCAN": 7.2, "HISS": 7.7, "r²SCAN": 4.6}}], "electron_capture": {"reaction": "C_N(0) + e⁻ → C_N(-1)", "centre": "neutral", "energy_released_eV": {"HSE06": 4.79, "DD-r²SCAN": 5.29, "HISS": 5.3, "r²SCAN": 4.41}, "barrier_on_the_curves_eV": {"HSE06": "over 2.5", "DD-r²SCAN": "over 2.5", "HISS": "over 2.5", "r²SCAN": "over 2.5"}, "Marcus's_barrier_eV": {"HSE06": "over 2.5", "DD-r²SCAN": "over 2.5", "HISS": "over 2.5", "r²SCAN": "over 2.5"}, "emitted_light_eV": {"HSE06": 3.89, "DD-r²SCAN": 4.25, "HISS": 4.18, "r²SCAN": 3.76}, "its_width_at_0_K_eV": {"HSE06": 0.85, "DD-r²SCAN": 0.9, "HISS": 0.93, "r²SCAN": 0.77}, "absorbed_light_that_frees_the_carrier_eV": {"HISS": 6.15}, "doubts_on_the_cross_section": "In HSE06 the capture releases over three times its relaxation energy, where one vibration gives far too little, and other routes usually take over.", "direct_multiphonon_cross_section_at_300_K_cm²": {"HSE06": "under 1e-24", "DD-r²SCAN": "under 1e-24", "HISS": "under 1e-24", "r²SCAN": "under 1e-24"}, "in_HSE06": {"coupling_eV_per_u½Å": 0.046, "coupling_taken_at": "C_N(0)", "Sommerfeld_factor_at_300_K": 1.0}}, "hole_capture": {"reaction": "C_N(-1) + h⁺ → C_N(0)", "centre": "attractive", "energy_released_eV": {"HSE06": 1.0, "DD-r²SCAN": 1.39, "HISS": 1.35, "r²SCAN": 0.59}, "barrier_rests_on_an_extended_curve_in": "HSE06, DD-r²SCAN, HISS and r²SCAN", "barrier_on_the_curves_eV": {"HSE06": 0.07, "r²SCAN": 0.01}, "Marcus's_barrier_eV": {"HSE06": 0.02, "DD-r²SCAN": 0.07, "HISS": 0.03, "r²SCAN": 0.0}, "emitted_light_eV": {"HISS": 0.5}, "absorbed_light_that_frees_the_carrier_eV": {"HSE06": 1.9, "DD-r²SCAN": 2.43, "HISS": 2.48, "r²SCAN": 1.24}, "doubts_on_the_cross_section": "A value over 4.2e-14 cm² passes what s-wave scattering allows at 300 K, so it only shows that the capture is very fast.", "direct_multiphonon_cross_section_at_300_K_cm²": {"HSE06": 5.1e-13, "DD-r²SCAN": 2.2e-13, "HISS": 3.8e-13, "r²SCAN": 6.4e-13}, "its_range_among_the_hybrids_in_decades": 0.4, "in_HSE06": {"coupling_eV_per_u½Å": 0.32, "coupling_taken_at": "C_N(0)", "Sommerfeld_factor_at_300_K": 16.0, "coefficient_at_300_K_cm³_per_s": 5.9e-06, "cross_section_cm²": {"150 K": 1e-12, "450 K": 3.5e-13}, "its_activation_energy_near_300_K_eV": -0.03}}, "agreement_between_methods": {"the_level_lies": {"in the gap's lower half": "HSE06, DD-r²SCAN, HISS and r²SCAN"}, "the_lower_barrier_on_the_curves_is": {"the hole's": "HSE06, DD-r²SCAN, HISS and r²SCAN"}, "the_electron's_capture_is": {"inverted": "HSE06, DD-r²SCAN, HISS and r²SCAN"}, "the_hole's_capture_is": {"inverted": "HSE06, DD-r²SCAN, HISS and r²SCAN"}, "range_of_λ_among_the_hybrids_as_percent_of_its_mean": 25}, "atoms_in_HSE06": {"orbital_that_takes_the_carrier": "By Löwdin's projections at x = 0.5 and one k-point, which can make like atoms differ, it has 32% on C1 (mostly p) and 14% on B4 (mostly p), and 7% on the half of the atoms that is furthest from the defect.", "bonds_and_near_distances_that_change_most_Å_from_0_to_-1": ["B4–C1 1.749 → 1.554", "N3–B4 1.532 → 1.584", "B4–N1 1.534 → 1.584", "N2–B4 1.534 → 1.584", "N2–B6 1.582 → 1.543", "N1–B5 1.582 → 1.543"], "columns": "atom | place at x = 0, in Å from the defect's middle | move to x = 1, in Å | moments at x = 0 and 1, in μB | Bader charges likewise", "nearest_atoms": ["C1 | 0.00 0.00 0.00 | -0.05 -0.05 -0.05 | 0.33 0.00 | -2.10 -2.58", "B1 | 0.86 0.86 -0.99 | -0.01 -0.01 0.04 | 0.02 0.00 | 2.16 2.14", "B2 | 0.85 -0.99 0.86 | -0.01 0.04 -0.01 | 0.03 0.00 | 2.16 2.14", "B3 | -0.99 0.85 0.86 | 0.04 -0.01 -0.01 | 0.03 0.00 | 2.16 2.14", "B4 | -1.01 -1.01 -1.01 | 0.06 0.06 0.06 | 0.14 0.00 | 2.11 2.14", "N1 | -0.05 -1.85 -1.85 | 0.00 -0.02 -0.02 | 0.04 0.00 | -2.21 -2.24", "N2 | -1.85 -0.05 -1.85 | -0.02 0.00 -0.02 | 0.04 0.00 | -2.21 -2.24", "N3 | -1.86 -1.86 -0.05 | -0.02 -0.02 0.00 | 0.04 0.00 | -2.22 -2.24", "B5 | -0.96 -2.77 -2.77 | 0.01 0.01 0.01 | 0.01 0.00 | 2.23 2.24", "B6 | -2.77 -0.96 -2.77 | 0.01 0.01 0.01 | 0.01 0.00 | 2.23 2.24"]}, "curves_in_HSE06": {"columns": "x | Q in u½Å | the cell's energy in eV above its own minimum, of C_N(0) | of C_N(-1). Brackets mark a point that the curve leaves out, as one charge's electrons are changing their state there or before it, and a dash one that wasn't obtained.", "points": ["-2.33 | -1.40 | 2.588 | 6.524", "-1.69 | -1.01 | 1.391 | 4.516", "-1.10 | -0.66 | 0.595 | 2.907", "-0.53 | -0.32 | 0.141 | 1.648", "0.00 | 0.00 | 0.000 | 0.749", "0.25 | 0.15 | 0.031 | 0.435", "0.50 | 0.30 | 0.123 | 0.200", "0.75 | 0.45 | 0.269 | 0.052", "1.00 | 0.60 | (0.453) | 0.000", "1.41 | 0.85 | (0.688) | 0.159", "1.80 | 1.08 | – | 0.627", "2.16 | 1.29 | – | 1.432", "2.51 | 1.51 | – | 2.640"]}, "host_crystal": {"primitive_cell_Å": ["1.8049 -1.8049 0.0000", "-1.8049 0.0000 -1.8049", "1.8049 1.8049 0.0000"], "supercell_matrix": [[-3, 0, 3], [-3, 0, -3], [-3, -6, -3]], "nearest_image_Å": 10.8, "means_over_directions_in_r²SCAN": {"optical_permittivity": 4.46, "static_permittivity": 6.93, "mean_longitudinal_optical_phonon_meV": 161}, "masses_of_one_band_and_valley_in_HSE06": {"electron": {"density_of_states": 0.41, "harmonic_mean": 0.37}, "hole": {"density_of_states": 1.0, "harmonic_mean": 0.49}}}, "run_times": ["HSE06 relaxation and search for lower electronic states in our DFT code, 3 runs (216 atoms): 14 to 23 s each on one H100.", "HSE06 in our DFT code: both charges' relaxations, the points of both curves, and the searches for lower electronic states (216 atoms): 117 s on one H100.", "HSE06 relaxation of the perfect supercell, and band edges in the primitive cell, in our DFT code (216 atoms): 10 s on one H100.", "HSE06 electron–phonon couplings with the band edges in our DFT code (216 atoms): 82 s on one H100.", "DD-r²SCAN in our DFT code: both charges' relaxations, the points of both curves, and the searches for lower electronic states (216 atoms): 155 s on one H100.", "DD-r²SCAN relaxation of the perfect supercell, and band edges in the primitive cell, in our DFT code (216 atoms): 12 s on one H100.", "HISS in our DFT code: both charges' relaxations, the points of both curves, and the searches for lower electronic states (216 atoms): 183 s on one H100.", "HISS relaxation of the perfect supercell, and band edges in the primitive cell, in our DFT code (216 atoms): 22 s on one H100.", "r²SCAN in our DFT code: both charges' relaxations, the points of both curves, and the searches for lower electronic states (216 atoms): 454 s on 32 vCPUs (AMD EPYC 9755).", "r²SCAN relaxation of the perfect supercell, and band edges in the primitive cell, in our DFT code (216 atoms): 12 s on 32 vCPUs (AMD EPYC 9755)."]}